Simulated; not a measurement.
{"formula": "C12H11ClFeO", "space_group": "P2_1", "property": "electric field gradients and quadrupole couplings", "method": {"name": "r²SCAN+rVV10", "program": "dft", "known_error": "In our tests on 74 crystals, 83 quadrupole couplings of various elements lay typically 10% from the measured ones, and within 25% four times in five, though small ones can be far off."}, "notes": ["The gradients are for atoms at rest. Vzz is the tensor's principal value of largest size. A coupling is the size of eQVzz/h, for the isotope's tabulated quadrupole moment Q (Stone, IAEA, INDC(NDS)-0833, 2021). A site's number counts its element's sites in the structure's order.", "Our tests had no ²H. Where water or a CH₃, NH₃ or NH₄ group turns, a measured coupling is an average, and can be far smaller.", "The remaining notes are on the crystal's structure and ground state.", "In a crystal of molecules, the gap in r²SCAN+rVV10 was typically 35 to 45% narrower than by G₀W₀ in our tests."], "values": {"sites": {"Fe": {"Vzz_1e21_V_per_m2": 10.6, "asymmetry": 0.26}, "H1": {"Vzz_1e21_V_per_m2": 2.95, "asymmetry": 0.07, "isotope": "2H", "quadrupole_coupling_size_MHz": 0.204, "highest_NQR_line_MHz": 0.156}, "H2": {"Vzz_1e21_V_per_m2": 2.96, "asymmetry": 0.05, "isotope": "2H", "quadrupole_coupling_size_MHz": 0.205, "highest_NQR_line_MHz": 0.156}, "H3": {"Vzz_1e21_V_per_m2": 2.85, "asymmetry": 0.05, "isotope": "2H", "quadrupole_coupling_size_MHz": 0.197, "highest_NQR_line_MHz": 0.15}, "H4": {"Vzz_1e21_V_per_m2": 2.95, "asymmetry": 0.06, "isotope": "2H", "quadrupole_coupling_size_MHz": 0.204, "highest_NQR_line_MHz": 0.156}, "H5": {"Vzz_1e21_V_per_m2": 2.97, "asymmetry": 0.05, "isotope": "2H", "quadrupole_coupling_size_MHz": 0.205, "highest_NQR_line_MHz": 0.156}, "H6": {"Vzz_1e21_V_per_m2": 2.95, "asymmetry": 0.06, "isotope": "2H", "quadrupole_coupling_size_MHz": 0.204, "highest_NQR_line_MHz": 0.156}, "H7": {"Vzz_1e21_V_per_m2": 2.67, "asymmetry": 0.08, "isotope": "2H", "quadrupole_coupling_size_MHz": 0.185, "highest_NQR_line_MHz": 0.142}, "H8": {"Vzz_1e21_V_per_m2": 2.94, "asymmetry": 0.06, "isotope": "2H", "quadrupole_coupling_size_MHz": 0.203, "highest_NQR_line_MHz": 0.156}, "H9": {"Vzz_1e21_V_per_m2": 2.93, "asymmetry": 0.06, "isotope": "2H", "quadrupole_coupling_size_MHz": 0.202, "highest_NQR_line_MHz": 0.155}, "H10": {"Vzz_1e21_V_per_m2": 2.55, "asymmetry": 0.07, "isotope": "2H", "quadrupole_coupling_size_MHz": 0.176, "highest_NQR_line_MHz": 0.135}, "H11": {"Vzz_1e21_V_per_m2": 2.94, "asymmetry": 0.07, "isotope": "2H", "quadrupole_coupling_size_MHz": 0.203, "highest_NQR_line_MHz": 0.156}, "C1": {"Vzz_1e21_V_per_m2": 1.97, "asymmetry": 0.29}, "C2": {"Vzz_1e21_V_per_m2": 1.94, "asymmetry": 0.33}, "C3": {"Vzz_1e21_V_per_m2": 1.93, "asymmetry": 0.28}, "C4": {"Vzz_1e21_V_per_m2": 2.23, "asymmetry": 0.51}, "C5": {"Vzz_1e21_V_per_m2": 2.11, "asymmetry": 0.19}, "C6": {"Vzz_1e21_V_per_m2": 2.05, "asymmetry": 0.22}, "C7": {"Vzz_1e21_V_per_m2": 2.07, "asymmetry": 0.27}, "C8": {"Vzz_1e21_V_per_m2": 4.61, "asymmetry": 0.18}, "C9": {"Vzz_1e21_V_per_m2": 1.95, "asymmetry": 0.5}, "C10": {"Vzz_1e21_V_per_m2": 4.65, "asymmetry": 0.11}, "C11": {"Vzz_1e21_V_per_m2": 1.77, "asymmetry": 0.45}, "C12": {"Vzz_1e21_V_per_m2": 1.29, "asymmetry": 0.03}, "O": {"Vzz_1e21_V_per_m2": -17.4, "asymmetry": 0.16, "isotope": "17O", "quadrupole_coupling_size_MHz": 10.8, "highest_NQR_line_MHz": 3.21}, "Cl": {"Vzz_1e21_V_per_m2": 35.7, "asymmetry": 0.01, "Vzz_axis": "towards a neighbouring C", "isotope": "35Cl", "quadrupole_coupling_size_MHz": 70.5, "highest_NQR_line_MHz": 35.2}}}, "structure": {"cell": {"a": 7.292, "b": 9.513, "c": 7.429, "beta": 99.42}, "sites": [["Fe", "2a", 0.2006, 0.0004, 0.1635], ["H", "2a", 0.0484, 0.2133, 0.3554], ["H", "2a", 0.1039, 0.3325, 0.9612], ["H", "2a", 0.1273, 0.7585, 0.3488], ["H", "2a", 0.1529, 0.6132, 0.9546], ["H", "2a", 0.2202, 0.9925, 0.5422], ["H", "2a", 0.1866, 0.1217, 0.8173], ["H", "2a", 0.2417, 0.3863, 0.5853], ["H", "2a", 0.2537, 0.8447, 0.8529], ["H", "2a", 0.3794, 0.2528, 0.1145], ["H", "2a", 0.4506, 0.3644, 0.4945], ["H", "2a", 0.4783, 0.8004, 0.1728], ["C", "2a", 0.0353, 0.104, 0.3158], ["C", "2a", 0.0471, 0.402, 0.8512], ["C", "2a", 0.0714, 0.5511, 0.8488], ["C", "2a", 0.0741, 0.8624, 0.3121], ["C", "2a", 0.1247, 0.9874, 0.4147], ["C", "2a", 0.2786, 0.0726, 0.9283], ["C", "2a", 0.3126, 0.9251, 0.948], ["C", "2a", 0.3406, 0.4386, 0.5119], ["C", "2a", 0.3779, 0.1419, 0.084], ["C", "2a", 0.4179, 0.5666, 0.6191], ["C", "2a", 0.4323, 0.9017, 0.1168], ["C", "2a", 0.4761, 0.0367, 0.2008], ["O", "2a", 0.3917, 0.6863, 0.5608], ["Cl", "2a", 0.2201, 0.4824, 0.2912]], "relaxed_in": "r²SCAN+rVV10", "starting_structure": "a measured one from the Crystallography Open Database"}, "ground_state": {"method": "r²SCAN+rVV10", "program": "dft", "energy_above_hull_meV_per_atom": 239, "magnetic_order": "none"}, "notes_on_the_results": {"notes": ["Among the atoms of Cl, Vzz lies along 2 different directions.", "By Löwdin's projections, Cl's p orbital along the axis of Vzz holds 1.28 electrons, and the two across it 1.96 each on average. These counts move charge from anions to cations, so they compare only between sites with like neighbours, and to about 0.03 electron. In our tests such counts followed large changes of a gradient, but not always those of about 10%."]}, "run_times": {"this_property": ["r²SCAN+rVV10 single point with electric field gradients (52 atoms, 90 k-points): 29 s on 16 vCPUs (AMD EPYC).", "r²SCAN+rVV10 single point (52 atoms, 90 k-points): 39 s on 16 vCPUs (AMD EPYC).", "Together these used 18 vCPU-minutes."]}}